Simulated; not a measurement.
{"formula": "Ba2UTe4", "space_group": "Pbam", "property": "Bader charges", "method": {"name": "r²SCAN+rVV10, with Bader's analysis of the density", "program": "our DFT code", "known_error": "In our tests on over 100 crystals, our DFT code's and VASP's mean charges of an element differed by 0.01 e in the median, and by about 0.3 e at most, in perchlorates, where our DFT code's match a calculation with all the electrons."}, "notes": ["A Bader charge is not an oxidation state: in a salt it's usually smaller, and in an alloy it also counts how the atoms share the space.", "Our own script averages the atoms' charges, and gives any maximum of the density on a bond between two like atoms of a non-metal or metalloid to those atoms.", "The values leave out spin–orbit coupling.", "The remaining notes are on the crystal's structure and ground state.", "A partly filled 5f shell has several states in r²SCAN, and a calculation can end in one that is up to 0.1 eV per atom above the lowest, with another gap and another ranking of the magnetic orders.", "The ground state's moments on uranium are the spins alone, without the orbital moments that spin–orbit coupling brings. The real moments on uranium, and their order, may be quite different, or they may vanish.", "r²SCAN+rVV10 can choose the wrong magnetic order, or give one to a crystal that really has none."], "caution": "The crystal's structure or ground state is in some doubt; see the notes after the results.", "values": {"mean_charges_e": {"Ba": 1.4, "U": 1.82, "Te": -1.16}, "mean_basin_volumes_Å3": {"Ba": 29.4, "U": 23.6, "Te": 48.6}}, "structure": {"cell": {"a": 8.6, "b": 13.606, "c": 4.806}, "sites": [["Ba", "4g", 0.0882, 0.3199, 0], ["U", "2b", 0, 0, 0.5], ["Te", "4g", 0.2225, 0.0532, 0], ["Te", "4h", 0.1302, 0.7954, 0.5]], "relaxed_in": "r²SCAN+rVV10", "starting_structure": "a calculated one from the Alexandria database"}, "ground_state": {"method": "r²SCAN+rVV10", "program": "our DFT code", "energy_above_hull_meV_per_atom": 37, "magnetic_order": "antiferromagnetic"}, "notes_on_the_results": {"notes": ["The remaining notes are on the crystal's structure and ground state.", "In r²SCAN+rVV10, a gap as narrow as this crystal's is often half the real one, or less."]}, "run_times": {"this_property": ["Our DFT code, r²SCAN+rVV10 single point with Bader charges (14 atoms, 72 k-points, spin-polarised): 2.1 min on 16 vCPUs (Intel Xeon)."]}}